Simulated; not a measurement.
{"material": "amorphous Ge₃₇Si₃₁Te₃₂", "family": "selector and phase-change alloys", "design": {"base": "Si", "second": "Ge", "second_percent": 37, "third": "Te", "third_percent": 32, "fourth": null, "fourth_percent": 0}, "nominal_atomic_percent": {"Ge": 37.0, "Si": 31.0, "Te": 32.0}, "method": "One cell of this glass, which learned potentials quenched from the melt and DFT then relaxed. One cell's values scatter about the glass's. The melts were cooled under a load, which was chosen to bring six trial glasses near their measured densities. So fast a quench leaves more disorder than a real glass has, and the composition may really crystallise or unmix. VASP then calculated the cells in r²SCAN+rVV10 at one k-point, without spin. A cell counts as relaxed if no force is over 0.15 eV/Å. A learned potential proposes how the ions follow a strain or a field, and directions in which it slides are pinned. That can leave one cell's modulus a fifth too high. The moduli are Voigt's averages, an upper bound. Neighbours are counted within 0.4 Å of the sum of their covalent radii but not across four-membered rings, and their means are over the atoms. The mean bond length averages each kind of bond's median. The formation energy is from the elements' crystals and molecules, whose runs had their own cutoff and k-meshes, with no correction. The electrons' responses are plain r²SCAN's. The spectrum is of independent electrons on a finer mesh, with the empty bands raised by HSE06's shift. Tauc's line is fitted where α is 100,000 to 400,000 per cm. The index is at 1550 nm, from that spectrum alone. The index leaves out the defects' absorption, below the Tauc gap or under 0.25 eV in r²SCAN. A nearly gapless cell's index can be a fifth from the others'.", "check_against_measurements": {"summary": "Against measurements on chalcogenide films and glasses, this method's mean error, and its root-mean-square error in a change, were: density 3% low and 4% (32 cases, and 1 with no value); Young's modulus 14% low and 20% (32 cases); index 7% high and 11% (18 cases); dielectric constant κ 4% high and 24% (8 cases, and 2 with no value); Tauc gap 22% low and 29% (27 cases). Over amorphous materials of all sorts, they were 1% high and 2% for 50 bond lengths, and 1% high and 13% for 53 coordination numbers. Between like materials the Tauc gap did no better than predicting no change. There were too few cases to judge dielectric constant κ. No formation energy or thermal conductivity was compared.", "properties": {"density": {"bar": "met", "least_change_taken_as_resolved": "10%"}, "Young's modulus": {"bar": "missed, with an error in a change of 20%, against a bar of 13% and 44% for predicting no change", "least_change_taken_as_resolved": "22%"}, "refractive index": {"bar": "missed, with an error in a change of 11%, against a bar of 3.5% and 22% for predicting no change", "least_change_taken_as_resolved": "13%"}, "mean bond length": {"bar": "missed, with an error in a change of 2.7% among films, against a bar of 2% and 22% for predicting no change", "least_change_taken_as_resolved": "4%"}, "mean coordination number": {"bar": "missed, with an error in a change of 13% (15% among films), against a bar of 10% and 69% for predicting no change", "least_change_taken_as_resolved": "17%"}}, "failed": {"Tauc gap, between like materials": "an error in a change of 29%, against a bar of 9% and 24% for predicting no change"}}, "atoms_in_the_cell": {"Ge": 37, "Si": 31, "Te": 32}, "density_g_per_cm3": 4.634, "youngs_modulus_gpa": 49.411, "mean_coordination": 3.36, "mean_bond_length_angstrom": 2.505, "formation_energy_ev_per_atom": 0.098, "bulk_modulus_gpa": 34.479, "shear_modulus_gpa": 19.589, "failures": [], "structure_from_the_learned_potential": {"cubic_cell_side_angstrom": 14.003, "positions_angstrom": {"Ge": [[3.855, 7.864, 13.833], [11.519, 8.772, 12.194], [9.188, 12.177, 13.267], [13.541, 3.254, 4.028], [11.294, 13.412, 12.713], [1.373, 5.592, 8.942], [7.732, 7.744, 12.187], [6.018, 6.454, 13.391], [4.495, 8.811, 6.591], [7.464, 1.064, 7.635], [12.56, 13.758, 8.621], [0.33, 2.83, 13.916], [11.286, 9.416, 8.028], [6.04, 5.646, 5.146], [5.252, 5.709, 8.758], [0.248, 7.488, 5.51], [1.344, 3.271, 5.886], [6.221, 1.154, 13.627], [13.061, 4.013, 1.633], [6.407, 9.8, 12.036], [13.122, 0.067, 11.11], [0.493, 0.442, 0.518], [13.144, 10.727, 12.583], [7.354, 5.881, 1.418], [6.091, 6.996, 3.157], [12.768, 7.599, 7.484], [1.657, 3.839, 10.832], [0.451, 9.802, 10.61], [13.964, 7.469, 9.661], [7.595, 12.781, 6.588], [11.688, 5.391, 7.099], [5.672, 3.498, 4.023], [7.462, 1.983, 10.037], [5.871, 12.346, 4.89], [4.204, 6.339, 6.575], [8.934, 8.229, 5.0], [1.844, 5.7, 6.387]], "Si": [[6.801, 12.563, 2.674], [1.691, 13.499, 2.395], [8.018, 6.368, 6.396], [6.013, 9.274, 8.319], [7.005, 9.074, 3.719], [10.216, 9.107, 10.14], [4.198, 0.028, 5.033], [0.506, 13.438, 4.428], [1.379, 9.549, 5.044], [4.794, 9.33, 10.319], [7.751, 10.758, 7.859], [5.268, 13.732, 1.356], [10.573, 7.937, 3.208], [9.609, 8.216, 13.585], [3.117, 9.757, 3.428], [5.466, 3.51, 9.874], [8.395, 0.265, 0.136], [7.648, 11.767, 11.513], [7.097, 7.223, 8.396], [5.438, 9.759, 0.213], [9.005, 11.153, 9.765], [12.653, 6.93, 3.764], [2.202, 11.239, 1.772], [8.688, 7.245, 10.072], [3.674, 0.649, 2.835], [9.176, 10.233, 0.655], [5.123, 10.077, 4.675], [9.681, 6.685, 1.372], [7.142, 10.384, 1.785], [9.52, 10.005, 6.504], [9.423, 4.724, 7.464]], "Te": [[3.753, 6.993, 10.498], [12.179, 13.575, 1.173], [1.38, 13.492, 12.274], [9.898, 12.249, 5.443], [12.592, 6.449, 11.599], [2.553, 4.015, 13.341], [3.29, 2.199, 9.587], [11.054, 10.257, 2.313], [0.722, 9.663, 0.514], [13.446, 3.639, 7.954], [9.297, 4.733, 9.981], [8.817, 0.084, 2.65], [7.534, 3.356, 2.191], [5.268, 2.015, 6.222], [13.31, 11.12, 8.49], [2.311, 9.925, 7.329], [13.169, 2.769, 11.519], [3.985, 11.92, 0.056], [13.481, 11.121, 4.565], [2.095, 13.717, 6.375], [9.886, 1.676, 12.71], [6.012, 13.748, 11.228], [13.95, 6.439, 1.664], [9.419, 2.4, 6.449], [3.235, 3.174, 2.922], [12.487, 0.922, 4.714], [6.079, 4.038, 12.319], [11.388, 4.816, 4.526], [3.528, 7.32, 2.527], [10.02, 13.465, 9.399], [10.617, 4.38, 0.713], [2.881, 10.946, 10.598]]}}, "structure_relaxed_by_dft": {"cubic_cell_side_angstrom": 13.99, "positions_angstrom": {"Ge": [[3.889, 7.781, 13.833], [11.529, 8.839, 12.19], [9.127, 12.205, 13.288], [13.655, 3.241, 4.136], [11.177, 13.497, 12.642], [1.739, 5.811, 9.123], [7.736, 7.758, 12.182], [6.097, 6.434, 13.438], [4.492, 8.705, 6.567], [7.397, 1.072, 7.654], [12.513, 13.838, 8.509], [0.365, 2.87, 13.805], [11.3, 9.348, 7.966], [6.067, 5.548, 5.112], [5.374, 5.664, 8.725], [0.266, 7.432, 5.524], [1.338, 3.219, 6.161], [5.992, 1.094, 13.572], [13.194, 3.965, 1.689], [6.366, 9.803, 12.027], [13.024, 0.187, 11.053], [0.5, 0.48, 0.479], [13.02, 10.883, 12.481], [7.449, 5.902, 1.47], [6.089, 6.969, 3.174], [12.809, 7.496, 7.543], [1.527, 3.699, 10.6], [0.331, 9.859, 10.531], [0.047, 7.476, 9.713], [7.525, 12.78, 6.609], [11.73, 5.277, 7.132], [5.811, 3.371, 3.98], [7.632, 1.909, 10.062], [5.802, 12.315, 4.928], [4.229, 6.228, 6.551], [8.938, 8.231, 4.984], [1.815, 5.682, 6.574]], "Si": [[6.737, 12.505, 2.713], [1.667, 13.497, 2.382], [8.028, 6.367, 6.356], [6.015, 9.264, 8.295], [6.987, 9.049, 3.724], [10.256, 9.119, 10.116], [4.143, 0.041, 5.016], [0.446, 13.393, 4.389], [1.389, 9.51, 5.026], [4.778, 9.313, 10.289], [7.75, 10.761, 7.877], [5.207, 13.65, 1.393], [10.607, 7.973, 3.214], [9.628, 8.257, 13.562], [3.117, 9.719, 3.39], [5.635, 3.494, 9.852], [8.19, 0.259, 0.138], [7.628, 11.772, 11.523], [7.148, 7.245, 8.37], [5.411, 9.739, 0.232], [9.0, 11.128, 9.79], [12.657, 6.902, 3.758], [2.169, 11.229, 1.739], [8.722, 7.284, 10.063], [3.636, 0.677, 2.819], [9.15, 10.253, 0.656], [5.099, 10.034, 4.689], [9.763, 6.715, 1.353], [7.132, 10.348, 1.792], [9.501, 10.008, 6.497], [9.416, 4.735, 7.449]], "Te": [[3.856, 6.906, 10.524], [12.099, 13.773, 1.13], [1.322, 13.55, 12.183], [9.818, 12.272, 5.444], [12.772, 6.535, 11.768], [2.532, 4.073, 13.102], [3.481, 2.247, 9.355], [11.02, 10.322, 2.317], [0.508, 9.798, 0.543], [13.23, 3.275, 7.918], [9.409, 4.805, 9.989], [8.706, 0.102, 2.655], [7.828, 3.411, 2.265], [5.191, 2.043, 6.223], [13.246, 11.143, 8.352], [2.303, 9.799, 7.346], [12.808, 2.797, 11.635], [3.951, 11.901, 0.012], [13.425, 11.057, 4.592], [2.068, 13.521, 6.337], [9.641, 1.731, 12.701], [6.023, 13.742, 11.067], [13.88, 6.497, 1.564], [9.364, 2.389, 6.458], [3.383, 3.206, 2.807], [12.447, 0.916, 4.67], [6.005, 4.018, 12.343], [11.42, 4.775, 4.511], [3.511, 7.247, 2.553], [9.962, 13.467, 9.374], [10.693, 4.388, 0.762], [2.806, 10.849, 10.715]]}}, "run_times": ["melt and quench on a learned NEP in LAMMPS, and an anneal on PET-MAD-S 1.6, 6 runs (100 atoms): 1,221 to 1,277 s each on 4 vCPUs (AMD EPYC).", "r²SCAN+rVV10 relaxation in VASP, 6 runs (100 atoms): 462 to 1,424 s each on 16 vCPUs (AMD EPYC, Intel Xeon).", "r²SCAN response to a field in VASP, 4 runs (100 atoms): 1,829 to 3,681 s each on 16 vCPUs (AMD EPYC).", "r²SCAN+rVV10 force constants in VASP, 3 runs (100 atoms): 563 to 1,278 s each on 16 vCPUs (AMD EPYC).", "r²SCAN+rVV10 elastic constants in VASP, 6 runs (100 atoms): 828 to 1,307 s each on 16 vCPUs (AMD EPYC).", "HSE06 levels in VASP, 4 runs (100 atoms): 102 to 138 s each on 16 vCPUs (AMD EPYC, Intel Xeon).", "r²SCAN optical spectrum in VASP, 4 runs (100 atoms): 362 to 470 s each on 16 vCPUs (AMD EPYC, Intel Xeon).", "r²SCAN+rVV10 force constants in VASP, with no result: 352 s on 16 vCPUs (AMD EPYC)."]}